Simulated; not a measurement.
{"formula": "BaV6Se8", "space_group": "R-3", "property": "magnetic ground state among collinear orders", "method": {"name": "r²SCAN", "program": "dft", "known_error": "On metals of V to Ni other than oxides and halides in our tests, it told rightly whether a magnet has a net moment or is an antiferromagnet in 82 of 96, made strong magnets' net moments 14% too large on average, and gave moments to 13 of 22 that have no magnetic order. Its competing phases and elements may have used any of our builds. Put on one zero, their energies agreed within 0.13 meV per atom in nine of ten, but about one magnetic run in fifty ended in another state."}, "notes": ["The moments are spins alone, and a site's is that within a sphere whose radius is about 0.4 of its atom's shortest bond.", "A label such as Se1 counts that element's sites, in the structure's order.", "Plain r²SCAN's moments in the antiferromagnetic metals that we tested were about right where the measured ones are large, but 1 to 2 μB too high where those are about 2 μB or less. Plain r²SCAN also gives moments, small or large, to many metals that have no magnetic order.", "Without a U, r²SCAN can turn an insulating sulfide or selenide with moments into a metal, as r²SCAN did GaV₄S₈ in our tests, though most such metals had no gap in HSE06 either.", "r²SCAN's large moments on V made several metals' volumes over 5% too large in our tests."], "caution": "Some of these results are doubtful; see the notes after them.", "structure": {"cell": {"a": 9.724, "c": 12.106}, "sites": [["Ba", "3a", 0, 0, 0], ["V", "18f", 0.013, 0.1815, 0.3996], ["Se", "6c", 0, 0, 0.2551], ["Se", "18f", 0.0189, 0.3762, 0.252]], "relaxed_in": "r²SCAN", "starting_structure": "a calculated one from the Alexandria database"}, "values": {"magnetic_order": "antiferromagnetic", "kind_of_order_is_decided_in_this_method": true, "net_moment_μB_per_formula_unit": 0.0, "site_moments_μB": {"V": [1.77, -1.77], "Se1": [0.04, -0.04]}, "list_of_orders": [{"order": "the ground state's order (spins opposed in all of the V–V pairs at 2.84 Å, none at 2.89 Å, all at 3.44 Å and none at 4.83 Å)", "energy_meV_per_magnetic_atom": -128}, {"order": "spins opposed in 1/3 of the V–V pairs at 2.84 Å, 2/3 at 2.89 Å, all at 3.44 Å and 2/3 at 4.83 Å", "energy_meV_per_magnetic_atom": -103}, {"order": "spins opposed in 2/3 of the V–V pairs at 2.84 Å, 1/3 at 2.89 Å, 2/3 at 3.44 Å and 1/3 at 4.83 Å", "energy_meV_per_magnetic_atom": -103}, {"order": "spins opposed in 1/3 of the V–V pairs at 2.84 Å, 2/3 at 2.89 Å, 2/3 at 3.44 Å and 2/3 at 4.83 Å", "energy_meV_per_magnetic_atom": -102}, {"order": "parallel spins", "energy_meV_per_magnetic_atom": 0}]}, "ground_state": {"method": "r²SCAN", "program": "dft", "energy_above_hull_meV_per_atom": 123}, "notes_on_the_results": {"notes": ["By their coarse meshes of k-points, the list's energies can be several meV off.", "Spins are parallel out to 2.95 Å, and opposed in all of the V–V pairs at 2.97 Å and in all at 3.38 Å. The spins form alternating (001) layers, 1.6 to 2.4 Å apart.", "This is the lowest state found from 14 collinear starts. The list's distances and energies, per V, are from rougher runs with fewer k-points, on the structure relaxed from parallel spins. With the two compared states relaxed and with the full k-points, this state lies 142 meV per V below parallel spins. The list leaves out further states, from −101 up."]}}